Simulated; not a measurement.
{"formula": "Ti4Ru3Cu", "space_group": "Pmmm", "property": "plasma frequency and Fermi velocity", "method": {"name": "r²SCAN", "program": "The DFT code and BoltzTraP2 26.3.1", "known_error": "In our tests on 28 metals, its plasma frequencies missed the measured ones by 13% in the median and were mostly too high, most of all in the magnets Fe and FeSn, at 1.7 and 2.6 times the measured."}, "notes": ["BoltzTraP2 interpolated the bands from 306 irreducible k-points. The sums over the Fermi surface are at 300 K, without spin–orbit coupling. The plasma frequency is Drude's, unscreened. All electrons are taken to have one mean free path λ, which isn't calculated. Correlations that make electrons heavier are left out."], "values": {"plasma_frequency_eV": 3.85, "rms_fermi_velocity_1e5_m_per_s": 3.6, "resistivity_times_mean_free_path_1e-16_ohm_m2": 13.3, "lowest_plasma_frequency_eV": 3.19, "highest_plasma_frequency_eV": 4.26, "resistivity_times_mean_free_path_along_best_axis_1e-16_ohm_m2": 11.5, "resistivity_times_mean_free_path_along_worst_axis_1e-16_ohm_m2": 19.5}, "structure": {"cell": {"a": 3.07, "b": 4.323, "c": 8.663}, "sites": [["Ti", "1a", 0, 0, 0], ["Ti", "1c", 0, 0, 0.5], ["Ti", "2r", 0, 0.5, 0.2495], ["Ru", "1f", 0.5, 0.5, 0], ["Ru", "2s", 0.5, 0, 0.2515], ["Cu", "1h", 0.5, 0.5, 0.5]], "relaxed_in": "r²SCAN", "starting_structure": "a calculated one from the Alexandria database"}, "ground_state": {"method": "r²SCAN", "program": "dft", "energy_above_hull_meV_per_atom": 43, "magnetic_order": "none"}, "notes_on_the_results": {"notes": ["The plasma frequency is 4.26 eV along a, 4.03 along b and 3.19 along c, with a root mean square of 3.85. On their own k-mesh, these sums have 0.63 states per eV and atom at the Fermi level.", "The resistivity times λ is 11.5 × 10⁻¹⁶ Ω m² along b, 11.5 along a and 19.5 along c, with a harmonic mean of 13.3."]}, "run_times": {"this_property": ["r²SCAN single point with band energies (8 atoms, 420 k-points, bands at 120 k-points): 21 s on 4 vCPUs (Intel Xeon).", "r²SCAN single point with band energies, 2 runs (8 atoms, 420 k-points): 6 s (bands at 306 k-points) and 10 s (bands at 320 k-points) on 16 vCPUs (AMD EPYC).", "BoltzTraP2, band interpolation and Boltzmann transport, 2 runs (8 atoms): 4 s (6 bands, 120 irreducible k-points) and 5 s (7 bands, 306 irreducible k-points) on 4 vCPUs (AMD EPYC).", "Together these used 6.3 vCPU-minutes."]}}